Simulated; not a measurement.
{"series": "Core levels after adsorption of the secondary amines on bare Rh(111)", "what_changes": "the alkyl groups", "about": "These values are gathered from the members' own records, and the series may have further members that aren't given here. A pair of members is compared in the methods that have both. The methods disagree on it if two put it in opposite orders, each by more than any stated margin, and it's otherwise too close to tell if one is within that margin. Signs are counted likewise. A percentage is null where the mean size is within the margin. Agreement between methods doesn't show that they're right.", "quantities": [{"quantity": "N 1s binding energy from the Fermi level, in eV", "methods_and_checks": ["Plane-wave PAW DFT in VASP 6.6.1, as the difference of total energies with and without a core hole, corrected on a surface for the hole's periodic images. Each functional takes the same structure, which r²SCAN+rVV10 in our DFT code relaxed, mostly from a learned potential's proposal. Each element's binding energies are tied to one measured line, so the functionals' agreement on their size shows little, and it's their changes between members that test them. The runs have a frozen core, and on our test molecules r²SCAN's 2p shifts of Al, Si, P and S were on average 6 to 7% larger than all-electron PySCF's, by up to 0.6 eV, and some metals' were off by as large a share or more. A small shift whose initial- and final-state parts nearly cancel can be off by a larger one. A member with unlike atoms of an element gives the sort that its note names. Unless the quantity names an element, that atom can be of another element from one member to the next, as the one that binds comes first. Outside metals each face has its own zero, its vacuum level, so a change of binding energy between faces includes that of their potentials, and spectra wouldn't show it as it stands. Members can differ in their site and coverage, and their own records have the known errors."], "members": [{"member": "HNMe2", "note": "1s of N in HNMe2, bonded to H and 2 C, and to Rh of the surface; its sort is unchecked against measurements", "r²SCAN": 399.92, "RPBE": 399.93, "PBEsol": 399.92}, {"member": "HNEtMe", "note": "1s of N in HNEtMe, bonded to H and 2 C, and to Rh of the surface; its sort is unchecked against measurements", "r²SCAN": 399.74, "RPBE": 399.74, "PBEsol": 399.75}, {"member": "HNEt2", "note": "1s of N in HNEt2, bonded to H and 2 C, and to Rh of the surface; its sort is unchecked against measurements", "r²SCAN": 399.63, "RPBE": 399.65, "PBEsol": 399.65}], "agreement": {"margin": 0.1, "all methods": {"on_each_member's_sign": {"agree": 3, "disagree": 0}, "on_each_pair's_order": {"agree": 2, "disagree": 0, "too_close_to_tell": 1}}, "RPBE against r²SCAN": {"on_each_member's_sign": {"agree": 3, "disagree": 0}, "on_each_pair's_order": {"agree": 2, "disagree": 0, "too_close_to_tell": 1}, "mean_difference": 0.01, "mean_absolute_difference_as_percent_of_the_mean_size": 0.0, "mean_absolute_difference_in_changes_between_members_as_percent_of_their_mean_size": 6.9}, "PBEsol against r²SCAN": {"on_each_member's_sign": {"agree": 3, "disagree": 0}, "on_each_pair's_order": {"agree": 2, "disagree": 0, "too_close_to_tell": 1}, "mean_difference": 0.01, "mean_absolute_difference_as_percent_of_the_mean_size": 0.0, "mean_absolute_difference_in_changes_between_members_as_percent_of_their_mean_size": 6.9}}}, {"quantity": "shift of the named atom's line from the free molecule's, in eV", "methods_and_checks": ["Plane-wave PAW DFT in VASP 6.6.1, as the difference of total energies with and without a core hole, corrected on a surface for the hole's periodic images. Each functional takes the same structure, which r²SCAN+rVV10 in our DFT code relaxed, mostly from a learned potential's proposal. Each element's binding energies are tied to one measured line, so the functionals' agreement on their size shows little, and it's their changes between members that test them. The runs have a frozen core, and on our test molecules r²SCAN's 2p shifts of Al, Si, P and S were on average 6 to 7% larger than all-electron PySCF's, by up to 0.6 eV, and some metals' were off by as large a share or more. A small shift whose initial- and final-state parts nearly cancel can be off by a larger one. A member with unlike atoms of an element gives the sort that its note names. Unless the quantity names an element, that atom can be of another element from one member to the next, as the one that binds comes first. Outside metals each face has its own zero, its vacuum level, so a change of binding energy between faces includes that of their potentials, and spectra wouldn't show it as it stands. Members can differ in their site and coverage, and their own records have the known errors."], "members": [{"member": "HNMe2", "note": "1s of N in HNMe2, bonded to H and 2 C, and to Rh of the surface; counted from free HNMe2's N bonded to H and 2 C; its sort is unchecked against measurements", "r²SCAN": 0.19, "RPBE": 0.06, "PBEsol": 0.24}, {"member": "HNEtMe", "note": "1s of N in HNEtMe, bonded to H and 2 C, and to Rh of the surface; counted from free HNEtMe's N bonded to H and 2 C; its sort is unchecked against measurements", "r²SCAN": 0.23, "RPBE": 0.1, "PBEsol": 0.3}, {"member": "HNEt2", "note": "1s of N in HNEt2, bonded to H and 2 C, and to Rh of the surface; counted from free HNEt2's N bonded to H and 2 C; its sort is unchecked against measurements", "r²SCAN": 0.32, "RPBE": 0.21, "PBEsol": 0.4}], "agreement": {"margin": 0.1, "all methods": {"on_each_member's_sign": {"agree": 1, "disagree": 0, "too_close_to_tell": 2}, "on_each_pair's_order": {"agree": 1, "disagree": 0, "too_close_to_tell": 2}}, "RPBE against r²SCAN": {"on_each_member's_sign": {"agree": 1, "disagree": 0, "too_close_to_tell": 2}, "on_each_pair's_order": {"agree": 1, "disagree": 0, "too_close_to_tell": 2}, "mean_difference": -0.123, "mean_absolute_difference_as_percent_of_the_mean_size": 50.0, "mean_absolute_difference_in_changes_between_members_as_percent_of_their_mean_size": null}, "PBEsol against r²SCAN": {"on_each_member's_sign": {"agree": 3, "disagree": 0}, "on_each_pair's_order": {"agree": 1, "disagree": 0, "too_close_to_tell": 2}, "mean_difference": 0.0667, "mean_absolute_difference_as_percent_of_the_mean_size": 27.0, "mean_absolute_difference_in_changes_between_members_as_percent_of_their_mean_size": null}}}, {"quantity": "C 1s binding energy from the Fermi level, in eV", "methods_and_checks": ["Plane-wave PAW DFT in VASP 6.6.1, as the difference of total energies with and without a core hole, corrected on a surface for the hole's periodic images. Each functional takes the same structure, which r²SCAN+rVV10 in our DFT code relaxed, mostly from a learned potential's proposal. Each element's binding energies are tied to one measured line, so the functionals' agreement on their size shows little, and it's their changes between members that test them. The runs have a frozen core, and on our test molecules r²SCAN's 2p shifts of Al, Si, P and S were on average 6 to 7% larger than all-electron PySCF's, by up to 0.6 eV, and some metals' were off by as large a share or more. A small shift whose initial- and final-state parts nearly cancel can be off by a larger one. A member with unlike atoms of an element gives the sort that its note names. Unless the quantity names an element, that atom can be of another element from one member to the next, as the one that binds comes first. Outside metals each face has its own zero, its vacuum level, so a change of binding energy between faces includes that of their potentials, and spectra wouldn't show it as it stands. Members can differ in their site and coverage, and their own records have the known errors."], "members": [{"member": "HNMe2", "note": "1s of C in HNMe2, bonded to 3 H and N; its sort is unchecked against measurements", "r²SCAN": 285.58, "RPBE": 285.54, "PBEsol": 285.4}, {"member": "HNEtMe", "note": "1s of C in HNEtMe, bonded to 3 H and N; its sort is unchecked against measurements", "r²SCAN": 285.58, "RPBE": 285.53, "PBEsol": 285.41}, {"member": "HNEt2", "note": "1s of C in HNEt2, bonded to 2 H, N and C; its sort is unchecked against measurements", "r²SCAN": 285.57, "RPBE": 285.54, "PBEsol": 285.45}], "agreement": {"margin": 0.1, "all methods": {"on_each_member's_sign": {"agree": 3, "disagree": 0}, "on_each_pair's_order": {"agree": 0, "disagree": 0, "too_close_to_tell": 3}}, "RPBE against r²SCAN": {"on_each_member's_sign": {"agree": 3, "disagree": 0}, "on_each_pair's_order": {"agree": 0, "disagree": 0, "too_close_to_tell": 3}, "mean_difference": -0.04, "mean_absolute_difference_as_percent_of_the_mean_size": 0.0, "mean_absolute_difference_in_changes_between_members_as_percent_of_their_mean_size": null}, "PBEsol against r²SCAN": {"on_each_member's_sign": {"agree": 3, "disagree": 0}, "on_each_pair's_order": {"agree": 0, "disagree": 0, "too_close_to_tell": 3}, "mean_difference": -0.157, "mean_absolute_difference_as_percent_of_the_mean_size": 0.1, "mean_absolute_difference_in_changes_between_members_as_percent_of_their_mean_size": null}}}, {"quantity": "shift from the substrate's own line, of a surface atom that the species has changed, in eV", "methods_and_checks": ["Plane-wave PAW DFT in VASP 6.6.1, as the difference of total energies with and without a core hole, corrected on a surface for the hole's periodic images. Each functional takes the same structure, which r²SCAN+rVV10 in our DFT code relaxed, mostly from a learned potential's proposal. Each element's binding energies are tied to one measured line, so the functionals' agreement on their size shows little, and it's their changes between members that test them. The runs have a frozen core, and on our test molecules r²SCAN's 2p shifts of Al, Si, P and S were on average 6 to 7% larger than all-electron PySCF's, by up to 0.6 eV, and some metals' were off by as large a share or more. A small shift whose initial- and final-state parts nearly cancel can be off by a larger one. A member with unlike atoms of an element gives the sort that its note names. Unless the quantity names an element, that atom can be of another element from one member to the next, as the one that binds comes first. Outside metals each face has its own zero, its vacuum level, so a change of binding energy between faces includes that of their potentials, and spectra wouldn't show it as it stands. Members can differ in their site and coverage, and their own records have the known errors."], "members": [{"member": "HNMe2", "note": "3d5/2 of surface Rh bonded to 9 Rh, and to N of the species; its sort is unchecked against measurements", "r²SCAN": -0.04, "RPBE": -0.09, "PBEsol": -0.08}, {"member": "HNEtMe", "note": "3d5/2 of surface Rh bonded to 9 Rh, and to N of the species; its sort is unchecked against measurements", "r²SCAN": -0.07, "RPBE": -0.12, "PBEsol": -0.11}, {"member": "HNEt2", "note": "3d5/2 of surface Rh bonded to 9 Rh, and to N of the species; its sort is unchecked against measurements", "r²SCAN": -0.07, "RPBE": -0.11, "PBEsol": -0.11}], "agreement": {"margin": 0.1, "all methods": {"on_each_member's_sign": {"agree": 0, "disagree": 0, "too_close_to_tell": 3}, "on_each_pair's_order": {"agree": 0, "disagree": 0, "too_close_to_tell": 3}}, "RPBE against r²SCAN": {"on_each_member's_sign": {"agree": 0, "disagree": 0, "too_close_to_tell": 3}, "on_each_pair's_order": {"agree": 0, "disagree": 0, "too_close_to_tell": 3}, "mean_difference": -0.0467, "mean_absolute_difference_as_percent_of_the_mean_size": null, "mean_absolute_difference_in_changes_between_members_as_percent_of_their_mean_size": null}, "PBEsol against r²SCAN": {"on_each_member's_sign": {"agree": 0, "disagree": 0, "too_close_to_tell": 3}, "on_each_pair's_order": {"agree": 0, "disagree": 0, "too_close_to_tell": 3}, "mean_difference": -0.04, "mean_absolute_difference_as_percent_of_the_mean_size": null, "mean_absolute_difference_in_changes_between_members_as_percent_of_their_mean_size": null}}}]}